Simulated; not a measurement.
{"formula": "TiAgIn2", "space_group": "P4/mmm", "property": "magnetic ground state among collinear orders", "method": {"name": "r²SCAN", "program": "dft", "known_error": "On metals with no moment on V to Ni or in an f shell in our tests, it told rightly whether a magnet has a net moment or is an antiferromagnet in 4 of 7, gave moments to 7 of 18 that have no magnetic order, and made weak magnets' moments several times too large. Its competing phases and elements may have used any of our builds. Put on one zero, their energies agreed within 0.13 meV per atom in nine of ten, but about one magnetic run in fifty ended in another state."}, "notes": ["The moments are spins alone, and a site's is that within a sphere whose radius is about 0.4 of its atom's shortest bond."], "caution": "Some of these results are doubtful; see the notes after them.", "values": {"magnetic_order": "antiferromagnetic", "kind_of_order_is_decided_in_this_method": false, "net_moment_μB_per_formula_unit": 0.0, "site_moments_μB": {"Ti": [0.28, -0.28]}, "list_of_orders": [{"order": "parallel spins", "energy_meV_per_magnetic_atom": -3.4}, {"order": "the ground state's order (spins opposed in half of the Ti–Ti pairs at 3.07 Å)", "energy_meV_per_magnetic_atom": -3.1}, {"order": "no moments", "energy_meV_per_magnetic_atom": 0}]}, "structure": {"cell": {"a": 3.065, "c": 8.239}, "sites": [["Ti", "1a", 0, 0, 0], ["Ag", "1b", 0, 0, 0.5], ["In", "2h", 0.5, 0.5, 0.2462]], "relaxed_in": "r²SCAN", "starting_structure": "a calculated one from the Alexandria database"}, "ground_state": {"method": "r²SCAN", "program": "dft", "energy_above_hull_meV_per_atom": 63}, "notes_on_the_results": {"notes": ["By their coarse meshes of k-points, the list's energies can be several meV off.", "The magnetic order is undecided, since the lowest states are too close to rank with confidence. The values are for one of them. Spins are opposed in half of the Ti–Ti pairs at 3.07 Å and in all at 4.34 Å. The spins form alternating (100) layers, 3.1 Å apart. Only some starts reach its moments, and DFT often gives such a metal moments that the real one lacks, so this one's may not be real.", "This is the lowest state found from nine collinear starts. The list's distances and energies, per Ti, are from rougher runs with fewer k-points, on the structure relaxed from parallel spins. With the two compared states relaxed and with the full k-points, this state lies 1.1 meV per Ti below the state without moments."]}}